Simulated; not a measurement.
{"formula": "Ca2SnS4", "space_group": "Pbam", "property": "electric field gradients and quadrupole couplings", "method": {"name": "r²SCAN", "program": "dft", "known_error": "In our tests on 74 crystals, 83 quadrupole couplings of various elements lay typically 10% from the measured ones, and within 25% four times in five, though small ones can be far off."}, "notes": ["The gradients are for atoms at rest. Vzz is the tensor's principal value of largest size. A coupling is the size of eQVzz/h, for the isotope's tabulated quadrupole moment Q (Stone, IAEA, INDC(NDS)-0833, 2021). A site's number counts its element's sites in the structure's order.", "Spin–orbit coupling is left out, which can move the gradients at and beside Sn. In our tests it moved some heavy elements' by next to nothing, and Bi's in Bi₂Se₃ by over half.", "The remaining notes are on the crystal's structure and ground state.", "The gap in r²SCAN is typically 20 to 30% too narrow, by our tests."], "caution": "Some of these results are doubtful; see the notes after them.", "structure": {"cell": {"a": 7.079, "b": 11.453, "c": 3.948}, "sites": [["Ca", "4g", 0.0929, 0.3155, 0], ["Sn", "2b", 0, 0, 0.5], ["S", "4g", 0.2353, 0.0509, 0], ["S", "4h", 0.1254, 0.7971, 0.5]], "relaxed_in": "r²SCAN", "starting_structure": "a calculated one from the Alexandria database"}, "values": {"sites": {"Ca": {"Vzz_1e21_V_per_m2": 1.95, "asymmetry": 0.9, "isotope": "43Ca", "quadrupole_coupling_size_MHz": 1.92, "highest_NQR_line_MHz": 0.376}, "Sn": {"Vzz_1e21_V_per_m2": -11.7, "asymmetry": 0.26}, "S1": {"Vzz_1e21_V_per_m2": -8.44, "asymmetry": 0.76, "Vzz_axis": "towards a neighbouring Ca", "isotope": "33S", "quadrupole_coupling_size_MHz": 14.2, "highest_NQR_line_MHz": 7.73}, "S2": {"Vzz_1e21_V_per_m2": 10.7, "asymmetry": 0.08, "Vzz_axis": "towards a neighbouring Sn", "isotope": "33S", "quadrupole_coupling_size_MHz": 18.0, "highest_NQR_line_MHz": 8.99}}}, "ground_state": {"method": "r²SCAN", "program": "dft", "energy_above_hull_meV_per_atom": 20, "magnetic_order": "none"}, "notes_on_the_results": {"notes": ["By Löwdin's projections, S1's p orbital along the axis of Vzz holds 1.75 electrons, and the two across it 1.52 each on average; S2's p orbital along the axis of Vzz holds 1.41 electrons, and the two across it 1.70 each on average. These counts move charge from anions to cations, so they compare only between sites with like neighbours, and to about 0.03 electron. In our tests such counts followed large changes of a gradient, but not always those of about 10%.", "Where the asymmetry is near 1, Vzz's sign and axis say little.", "The remaining notes are on the crystal's structure and ground state.", "Another structure of this formula, one from the Materials Project in space group Pnma, lies 19 meV per atom below the crystal."]}, "run_times": {"this_property": ["r²SCAN single point with electric field gradients (14 atoms, 120 k-points): 17 s on 4 vCPUs (AMD EPYC).", "r²SCAN single point (14 atoms, 120 k-points): 26 s on 4 vCPUs (AMD EPYC).", "Together these used 2.9 vCPU-minutes."]}}